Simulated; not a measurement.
{"formula": "NaAgPbBr4", "space_group": "Imma", "property": "refractive index and optical absorption", "method": {"name": "r²SCAN+rVV10 by independent particles, moved to HSE06's gap, without excitons, local fields, phonons or spin–orbit coupling", "program": "dft", "known_error": "In our tests on 54 crystals with direct gaps over 1.2 eV, it missed the refractive index measured below the gap by 3% on average, while Abbe numbers were about a quarter too high, and absorption near the edge was often only half the measured."}, "notes": ["If p, d or f levels of Pb form a band edge, spin–orbit coupling mixes them, which can brighten a weak or forbidden transition, though not one that parity forbids, and can shrink the spread between polarisations.", "The onsets share the error of HSE06's gap. In our tests on ten halides of Tl or Pb, HSE06 without spin–orbit coupling missed the measured gap by 0.3 eV on average, either way.", "In our tests on five halides of Tl or Pb, HSE06's gap with the coupling was 0.4 to 1.0 eV narrower than the measured one.", "Coordinates of k are in the reciprocal axes of the conventional cell.", "The remaining notes are on the crystal's structure and ground state.", "r²SCAN+rVV10 puts Cu's and Ag's filled d levels too high, so such a compound's gap is typically 1 to 2 eV too narrow, and can close.", "With spin–orbit coupling a gap in r²SCAN+rVV10 is usually too narrow, so it needn't be nearer the real one than the gap without."], "caution": "Some of these results are doubtful; see the notes after them.", "structure": {"cell": {"a": 8.383, "b": 8.813, "c": 11.844}, "sites": [["Na", "4c", 0.25, 0.25, 0.25], ["Ag", "4e", 0, 0.25, 0.6526], ["Pb", "4a", 0, 0, 0], ["Br", "8h", 0, 0.0207, 0.2532], ["Br", "8i", 0.2496, 0.25, -0.0004]], "relaxed_in": "r²SCAN+rVV10", "starting_structure": "a calculated one from the Alexandria database"}, "values": {"refractive_index_at_long_wavelengths": 2.01, "electronic_permittivity": 4.03, "refractive_index_at_589_nm": 2.08, "refractive_index_at_589_nm_by_polarisation": {"along a": 2.07, "along b": 2.1, "along c": 2.09}, "birefringence_at_long_wavelengths": 0.037, "birefringence_at_589_nm": 0.038, "abbe_number": 17, "onset_of_direct_absorption_at_1_per_μm_eV": 3.86, "onset_above_band_gap_eV": 0.2, "onset_of_direct_absorption_at_10_per_μm_eV": 4.18, "direct_absorption_at_589_nm_per_μm": 0, "efficiency_of_an_ideal_solar_cell_0.5_μm_thick_by_direct_absorption_percent": 0.1}, "ground_state": {"method": "r²SCAN+rVV10", "program": "dft", "energy_above_hull_meV_per_atom": 42, "magnetic_order": "none"}, "notes_on_the_results": {"notes": ["Every transition is moved up by 0.61 eV, which makes the least direct gap 3.84 eV, as in HSE06. The band gap in HSE06 is 3.67 eV, and without phonons nothing is absorbed between the two.", "The transition across r²SCAN+rVV10's least direct gap, at the zone-boundary point k = (0.5, 0, 0.5), is weak: its Kane energy 2|p|²/m is 0.79 eV, as a mean over polarisations (0.80 along a, 0.00 along b and 1.6 along c). The first transition at that point whose mean Kane energy is 1 eV or more lies 0.28 eV higher.", "Some polarisation reaches 1 per μm at 3.84 eV, and at 4.05 eV all of them do, a spread of 0.21 eV. By axis, it is first reached at 3.86 eV along a, 4.05 eV along b and 3.84 eV along c.", "Up to 11 eV, the mean ε₂, smoothed by 0.1 eV, has a peak of 5.9 at 5.4 eV.", "Spin–orbit coupling, which is left out, narrows the least direct gap by 0.45 eV, and may move the onsets by as much."]}, "run_times": {"this_property": ["HSE06 single point with band energies (14 atoms, 16 k-points, bands at 5 k-points): 22 s on 16 vCPUs (Intel Xeon).", "r²SCAN+rVV10 single point with independent-particle optics (14 atoms, 48 k-points, 147 bands, k·p interpolation between the k-points): 1.7 min on 4 vCPUs (Intel Xeon).", "r²SCAN+rVV10 single point with independent-particle optics (14 atoms, 48 k-points, 1 k-point for the optics, 32 empty bands): 47 s on 4 vCPUs (Intel Xeon).", "Together these used 16 vCPU-minutes."]}}